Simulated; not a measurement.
{"formula": "NaAlTi3O8", "space_group": "Cm", "property": "effective masses", "method": {"name": "r²SCAN without spin–orbit coupling or phonons, as the bare bands' conductivity masses, averaged over each edge's carriers at 300 K", "program": "The DFT code and BoltzTraP2 26.3.1"}, "notes": ["A carrier's mass is the harmonic mean over directions.", "The distance to the next band is the least at one k-point, among the states within 0.1 eV of the edge.", "Coordinates of k are in the reciprocal axes of the conventional cell.", "The remaining notes are on the crystal's structure and ground state.", "In a wide-gap oxide of Ti, V, Nb, Ta, Mo or W, the gap in r²SCAN is typically 0 to 15% below the measured edge of absorption, by our tests."], "caution": "Some of these results are doubtful; see the notes after them.", "values": {"electron_mass_mₑ": 3.7, "electron_masses_by_direction_mₑ": {"along b": 1.9, "at 2° from a": 4.1, "at 2° from the normal to the ab plane": 20}, "electron_density_of_states_mass_mₑ": 5.1, "effective_density_of_conduction_states_at_300_K_per_cm3": 2.9e+20, "conduction_bottom_at": "Γ", "distance_to_the_next_conduction_band_eV": 0.24, "hole_mass_mₑ": 4.1, "hole_masses_by_direction_mₑ": {"at 19° from the normal to the ab plane": 2.6, "along b": 4.2, "at 19° from a": 7.9}, "hole_density_of_states_mass_mₑ": 5.5, "effective_density_of_valence_states_at_300_K_per_cm3": 3.2e+20, "valence_top_at": "near k = (1, 0.42, −0.5)", "distance_to_the_next_valence_band_eV": 0.19}, "structure": {"cell": {"a": 12.122, "b": 3.763, "c": 6.439, "beta": 108.09}, "sites": [["Na", "2a", 0, 0, 0], ["Al", "2a", 0.3135, 0, 0.7472], ["Ti", "2a", 0.4131, 0, 0.3331], ["Ti", "2a", 0.6197, 0, 0.7559], ["Ti", "2a", 0.7183, 0, 0.3516], ["O", "2a", 0.1581, 0, 0.7635], ["O", "2a", 0.2537, 0, 0.4129], ["O", "2a", 0.386, 0, 0.0453], ["O", "2a", 0.4606, 0, 0.6966], ["O", "2a", 0.5748, 0, 0.4218], ["O", "2a", 0.6445, 0, 0.0649], ["O", "2a", 0.7863, 0, 0.7093], ["O", "2a", 0.8791, 0, 0.3447]], "relaxed_in": "r²SCAN", "starting_structure": "a calculated one from the Materials Project"}, "ground_state": {"method": "r²SCAN", "program": "dft", "energy_above_hull_meV_per_atom": 3, "magnetic_order": "none"}, "notes_on_the_results": {"on_the_method": {"known_error": "We have no test on bands as narrow as its electrons' and holes', whose masses depend strongly on the functional, and whose real carriers often hop as small polarons."}}, "run_times": {"this_property": ["r²SCAN single point with band energies, 4 runs (13 atoms, 72 k-points): from 11 s (bands at 121 k-points) to 18 s (bands at 294 k-points) on 16 vCPUs (Intel Xeon), summing to 60 s.", "r²SCAN single point with band energies, 2 runs (13 atoms, 72 k-points): 12 s (bands at 1 k-point) and 25 s (bands at 83 k-points) on 4 vCPUs (Intel Xeon).", "BoltzTraP2, band interpolation and Boltzmann transport (13 atoms, 5 bands, 458 irreducible k-points): 10 s on 4 vCPUs (AMD EPYC).", "Together these used 19 vCPU-minutes."]}}